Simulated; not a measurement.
{"formula": "NiPd14Te", "space_group": "Amm2", "property": "orbital make-up of the electronic states", "method": {"name": "r²SCAN, with Löwdin's projections of the states", "program": "our DFT code", "known_error": "In our tests on 61 crystals, our DFT code and VASP agreed within 0.05 eV on a centre and 1 point on a share nine times in ten, but another choice of orbitals often changes a share by 10 to 60% of itself, and typically moves a centre by 0.1 eV, or by 0.3 for an early metal's d and 0.7 for a metal's p."}, "notes": ["Our DFT code projects the states on free atoms' orbitals, made orthogonal by Löwdin's method, and our own script averages over energy, so counts and shares are approximate.", "A shell's centre is the mean energy of the middle 80% of its filled states, over all its element's atoms, and its marks are the means around their 10% and 90% points. Its count includes its share of the bonds, so a formally empty shell has one too.", "Energies are from the Fermi level, and states are counted down to −12 eV, or −17 for Te 5s and Te 5p. A shell may have gaps between its marks, so its centre is a mean and needn't be a level. Weight in a distant band can pull a mark far out, and the centre too.", "Densities of states are of both spins, and are converged to about 5%, except beside narrow peaks and in dips. Those at the Fermi level are averaged over about 0.1 eV, so beside a steep edge they take in its tail.", "The rest of the states lies in shells that aren't named, such as most elements' outer s, or in no orbital, as between the atoms. Most metals' empty p shells aren't projected on, so their neighbours' counts and shares take in part of that weight.", "These states are calculated without spin–orbit coupling, which would split Te 5p.", "The remaining notes are on the crystal's structure and ground state.", "r²SCAN can give a metal moments that are too large, or that the real one lacks, and can choose the wrong order."], "values": {"filled_shells": {"Ni 3d": {"electrons_per_atom": 8.7, "centre_eV": -1.91, "lower_mark_eV": -3.8, "upper_mark_eV": -0.5}, "Pd 4d": {"electrons_per_atom": 9.3, "centre_eV": -2.56, "lower_mark_eV": -4.6, "upper_mark_eV": -0.5}, "Te 5s": {"electrons_per_atom": 1.7, "centre_eV": -12.8, "lower_mark_eV": -13.6, "upper_mark_eV": -3.8}, "Te 5p": {"electrons_per_atom": 3.7, "centre_eV": -5.81, "lower_mark_eV": -7.0, "upper_mark_eV": -1.9}}, "states_at_the_fermi_level_per_eV_per_atom": 1.2, "mean_states_per_eV_per_atom_in_ranges_from_the_fermi_level": {"−1.5 to 0 eV": 1.74, "−0.3 to 0 eV": 1.62, "0 to 0.3 eV": 0.88, "0 to 1.5 eV": 0.45}, "shares_at_the_fermi_level_percent": {"Pd 4d": 85, "Ni 3d": 7, "Te 5p": 2, "the rest": 6}, "states_at_the_fermi_level_per_eV_per_atom_of_its_element": {"Ni 3d": 1.25, "Pd 4d": 1.16, "Te 5s": 0.092, "Te 5p": 0.46}}, "structure": {"cell": {"a": 9.083, "b": 5.602, "c": 9.504}, "sites": [["Ni", "2a", 0, 0, 0], ["Pd", "2b", 0.5, 0, 0.1493], ["Pd", "2b", 0.5, 0, 0.6518], ["Pd", "4c", 0.2499, 0, 0.826], ["Pd", "4c", 0.2558, 0, 0.3227], ["Pd", "4d", 0, 0.2485, 0.2569], ["Pd", "4e", 0.5, 0.2496, 0.9019], ["Pd", "8f", 0.2441, 0.248, 0.0737], ["Te", "2a", 0, 0, 0.504]], "relaxed_in": "r²SCAN", "starting_structure": "a calculated one from the Alexandria database"}, "ground_state": {"method": "r²SCAN", "program": "our DFT code", "energy_above_hull_meV_per_atom": 49, "magnetic_order": "ferromagnetic"}, "notes_on_the_results": {"notes": ["Within 1.5 eV of the Fermi level the density of states, per eV and atom and averaged over about 0.1 eV, is highest (1.94) at −0.35 eV. Within 1.5 eV of the Fermi level it is lowest (0.24) at the upper end of that range."]}, "run_times": {"this_property": ["Our DFT code, r²SCAN single point with density of states (16 atoms, 256 k-points, 1,568-point k-mesh for the density of states, spin-polarised): 3.4 min on 16 vCPUs (AMD EPYC)."]}}